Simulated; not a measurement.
{"formula": "La4GeAsS2", "space_group": "P2/m", "property": "relaxed structure and formation energy", "method": {"name": "r²SCAN+rVV10", "program": "dft"}, "notes": ["A learned potential took the relaxation's first steps, and DFT finished it. No distortion of lower symmetry was looked for, except any that an order of spins or orbitals brings, so the crystal may be unstable against one.", "The hull is built from a list of measured and predicted phases of these elements, in the same method. Most of those were relaxed by a learned potential and then loosely by DFT, which in a few left the potential's cell as it was.", "The states at the Fermi level are averaged over about 0.1 eV.", "A label such as La1 counts that element's sites, in the structure's order.", "Our list of phases has no other structure of this formula, so none was compared."], "values": {"formation_energy_eV_per_atom": -1.964, "energy_above_hull_meV_per_atom": 13, "cohesive_energy_eV_per_atom": 5.74, "band_gap_eV": 0.0, "states_at_fermi_level_per_eV_per_atom": 0.27, "unenhanced_sommerfeld_coefficient_mJ_per_K2_per_mol_of_atoms": 0.63, "density_g_per_cm3": 5.73, "volume_Å3_per_atom": 27.8, "magnetic_order": "none", "dimensions_of_bonding": 3, "is_polar": false, "nearest_neighbours_Å": {"La–Ge": 3.02, "La–S": 3.02, "La–As": 3.03}, "neighbours": {"La1": "1 Ge at 3.02 Å, 3 S (2 at 3.03 and 1 at 3.04 Å) and 2 As at 3.03 Å", "La2": "3 S (1 at 3.02 and 2 at 3.03 Å), 2 Ge at 3.03 Å and 1 As at 3.04 Å [LaS₃As, with angles of 89, 90, 91 and 180°]", "Ge": "6 La (2 at 3.02 and 4 at 3.03 Å) [octahedron]", "As": "6 La (4 at 3.03 and 2 at 3.04 Å)", "S1": "6 La (2 at 3.02 and 4 at 3.03 Å)", "S2": "6 La (4 at 3.03 and 2 at 3.04 Å)"}, "lowest_mixture_of_other_formulas": [{"formula": "La3GeS2", "space_group": "Immm", "share_of_atoms": 0.6, "formation_energy_eV_per_atom": -2.019, "structure_is_by_analogy": true}, {"formula": "La6As5S", "space_group": "C2/m", "share_of_atoms": 0.3, "formation_energy_eV_per_atom": -1.968, "structure_is_from": "Alexandria"}, {"formula": "La2GeS", "space_group": "I4_1/amd", "share_of_atoms": 0.1, "formation_energy_eV_per_atom": -1.758, "structure_is_from": "Alexandria"}], "energy_above_that_mixture_meV_per_atom": 13}, "structure": {"cell": {"a": 7.372, "b": 4.301, "c": 7.45, "beta": 109.7}, "sites": [["La", "2m", 0.2494, 0, 0.7516], ["La", "2n", 0.2501, 0.5, 0.2489], ["Ge", "1a", 0, 0, 0], ["As", "1f", 0, 0.5, 0.5], ["S", "1e", 0.5, 0.5, 0], ["S", "1g", 0.5, 0, 0.5]], "relaxed_in": "r²SCAN+rVV10", "before_relaxation": {"source": "a calculated one from the Alexandria database", "space_group": "P2/m", "cell": {"a": 7.388, "b": 4.311, "c": 7.464, "beta": 109.66}, "sites": [["La", "2m", 0.2506, 0, 0.7515], ["La", "2n", 0.2512, 0.5, 0.2495], ["Ge", "1a", 0, 0, 0], ["As", "1f", 0, 0.5, 0.5], ["S", "1e", 0.5, 0.5, 0], ["S", "1g", 0.5, 0, 0.5]]}}, "notes_on_the_results": {"notes": ["Through its 2 As and 3 S, La1 shares edges with 8 La, and corners with 9 La (La–As/S–La 89 to 180°). Through its 1 As and 3 S, La2 shares edges with 5 La, and corners with 10 La (La–As/S–La 89 to 180°). That count leaves out Ge.", "The formation energy is relative to double hcp La, diamond Ge, grey As and orthorhombic S₈.", "No lower state came from starting with parallel spins."], "on_the_method": {"known_error": "On compounds with a large volume per atom in our tests, it missed measured formation enthalpies by 0.06 eV per atom and volumes by 1.7% on average. Its competing phases and elements may have used any of our builds. Put on one zero, their energies agreed within 0.13 meV per atom in nine of ten, but about one magnetic run in fifty ended in another state."}}, "run_times": {"relaxation_and_ground_state": ["The learned potential PET-MAD, first guess at the structure, which DFT may not use (8 atoms): 15 s on 4 vCPUs (AMD EPYC).", "r²SCAN+rVV10 single point, 2 runs (8 atoms): 10 s (128 k-points, light settings) and 15 s (48 k-points, spin-polarised) on 4 vCPUs (AMD EPYC).", "r²SCAN+rVV10 single point, 3 runs (8 atoms): from 8 s (128 k-points, spin-polarised, light settings) to 12 s (384 k-points) on 16 vCPUs (AMD EPYC), summing to 30 s.", "r²SCAN+rVV10 relaxation (8 atoms, 168 k-points, 5 steps): 11 s on 16 vCPUs (AMD EPYC).", "r²SCAN+rVV10 single point with band energies (8 atoms, 224 k-points, bands at 311 k-points): 14 s on 16 vCPUs (AMD EPYC).", "Together these used 17 vCPU-minutes."]}}